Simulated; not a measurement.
{"formula": "C16H10CrO6S", "space_group": "P2_1/m", "property": "Bader charges", "method": {"name": "r²SCAN+rVV10, with Bader's analysis of the density", "program": "our DFT code", "known_error": "In our tests on over 100 crystals, our DFT code's and VASP's mean charges of an element differed by 0.01 e in the median, and by about 0.3 e at most, in perchlorates, where our DFT code's match a calculation with all the electrons."}, "notes": ["Sites are numbered by element in the order of the structure's list, and are given only where an element's atoms differ by 0.05 e or more.", "A Bader charge is not an oxidation state: in a salt it's usually smaller, and in an alloy it also counts how the atoms share the space.", "Our own script averages the atoms' charges, and gives any maximum of the density on a bond between two like atoms of a non-metal or metalloid to those atoms.", "The remaining notes are on the crystal's structure and ground state.", "In a crystal of molecules, the gap in r²SCAN+rVV10 was typically 35 to 45% narrower than by G₀W₀ in our tests."], "structure": {"cell": {"a": 9.034, "b": 7.396, "c": 12.255, "beta": 106.5}, "sites": [["Cr", "2e", 0.2216, 0.25, 0.1521], ["H", "2e", 0.0777, 0.25, 0.5976], ["H", "2e", 0.1538, 0.25, 0.3962], ["H", "2e", 0.1808, 0.25, 0.807], ["H", "2e", 0.4628, 0.25, 0.8983], ["H", "2e", 0.6473, 0.25, 0.7839], ["H", "2e", 0.8354, 0.25, 0.1744], ["H", "4f", 0.1698, 0.6294, 0.7019], ["H", "4f", 0.4281, 0.6295, 0.8454], ["C", "2e", 0.0413, 0.25, 0.033], ["C", "2e", 0.2013, 0.25, 0.6378], ["C", "2e", 0.2593, 0.25, 0.7547], ["C", "2e", 0.2707, 0.25, 0.451], ["C", "2e", 0.3045, 0.25, 0.5708], ["C", "2e", 0.3997, 0.25, 0.4123], ["C", "2e", 0.4103, 0.25, 0.2966], ["C", "2e", 0.4195, 0.25, 0.8064], ["C", "2e", 0.4662, 0.25, 0.6244], ["C", "2e", 0.5241, 0.25, 0.7427], ["C", "2e", 0.6155, 0.25, 0.2043], ["C", "2e", 0.7889, 0.25, 0.2473], ["C", "4f", 0.1394, 0.0636, 0.2225], ["C", "4f", 0.2964, 0.0768, 0.0685], ["O", "2e", 0.558, 0.25, 0.3029], ["O", "2e", 0.9299, 0.25, 0.9581], ["O", "4f", 0.0879, 0.5505, 0.2636], ["O", "4f", 0.3287, 0.5221, 0.0065], ["S", "2e", 0.5702, 0.25, 0.5262]], "relaxed_in": "r²SCAN+rVV10", "starting_structure": "a measured one from the Crystallography Open Database"}, "values": {"mean_charges_e": {"Cr": 1.28, "H": 0.06, "C": 0.32, "O": -1.2, "S": 0.27}, "charges_of_unlike_sites_e": {"H1": 0.07, "H2": 0.08, "H3": 0.07, "H4": 0.08, "H5": 0.07, "H6": 0.04, "H7": 0.03, "H8": 0.06, "C1": 0.9, "C2": -0.03, "C3": -0.02, "C4": 0.0, "C5": 0.02, "C6": -0.19, "C7": 0.5, "C8": -0.04, "C9": -0.23, "C10": -0.01, "C11": 0.43, "C12": -0.01, "C13": 0.94, "C14": 0.92, "O1": -1.15, "O2": -1.22, "O3": -1.2, "O4": -1.21}, "mean_basin_volumes_Å3": {"Cr": 7.9, "H": 6.4, "C": 10.3, "O": 18.0, "S": 26.1}}, "ground_state": {"method": "r²SCAN+rVV10", "program": "our DFT code", "energy_above_hull_meV_per_atom": 354, "magnetic_order": "none"}, "notes_on_the_results": {"notes": ["The basins leave out 5% of the cell, where the density is under 0.001 electrons per bohr³.", "The remaining notes are on the crystal's structure and ground state.", "Its volume ends 8% smaller than in the measured structure from which it began. The calculation leaves out thermal and zero-point expansion."]}, "run_times": {"this_property": ["Our DFT code, r²SCAN+rVV10 single point with Bader charges (68 atoms, 60 k-points): 1.7 min on 16 vCPUs (Intel Xeon)."]}}